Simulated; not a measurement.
{"formula": "Sr4Cu3Mn2O4S4", "space_group": "Ibam", "property": "lattice thermal conductivity", "of": {"temperature_K": 300}, "method": {"name": "harmonic phonons by finite displacements in r²SCAN", "program": "Our DFT code for the forces and phonopy 4.13 for the interpolation, with our own scripts for the force constants and sums", "known_error": "In our tests of r²SCAN, 11 of 136 crystals with a measured structure had an imaginary mode, and in 7 crystals whose lowest mode was at 20i to 73i cm⁻¹, VASP's lay within 9 cm⁻¹ of it."}, "notes": ["The electrons are smeared by 0.15 eV, which weakens any anomaly that comes from the Fermi surface.", "The k-points can move a metal's low modes far: in our tests a denser mesh raised one by half in one metal, and made a large imaginary one real in another.", "Wavevectors q are in the reciprocal axes of the conventional cell.", "The remaining notes are on the crystal's structure and ground state.", "r²SCAN can give a metal moments that are too large, or that the real one lacks, and can choose the wrong order."], "caution": "Some of these results are doubtful; see the notes after them.", "values": {"conductivity_W_per_m_K": null}, "structure": {"cell": {"a": 5.643, "b": 11.289, "c": 17.221}, "sites": [["Sr", "16k", 0.2435, 0.3763, 0.0999], ["Cu", "4a", 0, 0, 0.25], ["Cu", "8g", 0, 0.2553, 0.25], ["Mn", "8j", 0.2453, 0.1259, 0], ["O", "4c", 0, 0, 0], ["O", "4d", 0.5, 0, 0], ["O", "8j", 0.007, 0.7503, 0], ["S", "16k", 0.2419, 0.1271, 0.1718]], "relaxed_in": "r²SCAN", "starting_structure": "a calculated one from the Materials Project"}, "ground_state": {"method": "r²SCAN", "program": "our DFT code", "energy_above_hull_meV_per_atom": 21, "magnetic_order": "antiferromagnetic", "kind_of_order_is_decided_in_this_method": false}, "notes_on_the_results": {"notes": ["No conductivity was calculated, since the Boltzmann equation needs every phonon to be real.", "The imaginary modes weren't calculated again with more k-points, although too few can make one where the bands are steep.", "There are imaginary modes at 2 of the 5 wavevectors that were calculated. The lowest calculated mode is 97i cm⁻¹ at the zone-boundary point q = (0, 0, 1). It has 82% of its kinetic energy on O and 15% on S. O moves furthest. So in r²SCAN the crystal would distort at 0 K, but that functional can invent such a mode in a magnetic metal. In our test it gave a stable ferromagnet (hcp Co) a mode of about 250i cm⁻¹ in two codes, where PBEsol has a real one at 266 cm⁻¹.", "The remaining notes are on the crystal's structure and ground state.", "The magnetic order is undecided, since the lowest states are too close to rank with confidence."]}, "run_times": {"this_property": ["Our DFT code, r²SCAN single point, 52 runs (68 atoms, 48 k-points, spin-polarised): 4.5 to 18 min each on 16 vCPUs (AMD EPYC), summing to 6.6 h.", "Our DFT code, r²SCAN single point, 81 runs (136 atoms, 24 k-points, spin-polarised): 6.5 to 24 min each on 32 vCPUs, summing to 13 h.", "phonopy, phonon spectrum and thermal properties from given force constants (34 atoms): 3 s on 4 vCPUs (AMD EPYC).", "phonopy, phonon density of states from given force constants (34 atoms): 2 s on 4 vCPUs (AMD EPYC).", "Together these used 526 vCPU-hours."]}}